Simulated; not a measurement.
{"series": "Loss of X from VX3 as a radical, in the gas", "what_changes": "the ligand X", "about": "These values are gathered from the members' own records, and the series may have further members that aren't given here. A pair of members is compared in the methods that have both. The methods disagree on it if two put it in opposite orders, each by more than any stated margin, and it's otherwise too close to tell if one is within that margin. Signs are counted likewise. A percentage is null where the mean size is within the margin. Agreement between methods doesn't show that they're right.", "quantities": [{"quantity": "the reaction's enthalpy at 298 K, in kJ/mol", "methods_and_checks": ["Single points, in Gaussian bases, on PBE0-D3(BJ) structures, with shared vibrational and spin–orbit terms. CCSD(T) is in a triple-zeta basis, with MP2's correction to quadruple zeta. A member may never have been made. The check that follows covers only the members that are marked as within it. On 30 measured transition metals' bond enthalpies (nearly all to F, Cl or methyl, and none of them to Zr or Hf), ωB97M-V is off by a mean of 18 kJ/mol (4.8%), and passes the marks that were set beforehand."], "members": [{"member": "VF3 (X = F)", "note": "It's within the check. The DFT code warned of VF3 in CCSD(T) (reference not lowest), so that method's value is less sure.", "ωB97M-V": 499.0, "PBE0-D3(BJ)": 490.8, "r²SCAN-D4": 521.7, "ωB97M(2)": 502.6, "CCSD(T)": 503.6}, {"member": "VBr3 (X = Br)", "note": "It's within the check. The DFT code warned of VBr3 in ωB97M-V (unstable start), so that method's value is less sure. The DFT code warned of VBr3 in CCSD(T) (reference not lowest), so that method's value is less sure. The DFT code warned of VBr2 in CCSD(T) (reference not lowest), so that method's value is less sure. Its own record has more doubts.", "ωB97M-V": 255.2, "PBE0-D3(BJ)": 276.3, "r²SCAN-D4": 304.0, "ωB97M(2)": 283.6, "CCSD(T)": 278.0}, {"member": "VI3 (X = I)", "note": "It's within the check. ωB97M-V's reaction energy is 37 kJ/mol below CCSD(T)'s 238 (both electronic), so the main value is unsure. The DFT code warned of VI3 in CCSD(T) (large singles, reference not lowest), so that method's value is less sure. The DFT code warned of VI2 in CCSD(T) (reference not lowest), so that method's value is less sure.", "ωB97M-V": 170.5, "PBE0-D3(BJ)": 200.4, "r²SCAN-D4": 224.4, "ωB97M(2)": 209.8, "CCSD(T)": 207.1}], "agreement": {"margin": 4.0, "all methods": {"on_each_member's_sign": {"agree": 3, "disagree": 0}, "on_each_pair's_order": {"agree": 3, "disagree": 0}}, "PBE0-D3(BJ) against ωB97M-V": {"on_each_member's_sign": {"agree": 3, "disagree": 0}, "on_each_pair's_order": {"agree": 3, "disagree": 0}, "mean_difference": 14.3, "mean_absolute_difference_as_percent_of_the_mean_size": 6.4, "mean_absolute_difference_in_changes_between_members_as_percent_of_their_mean_size": 11.6}, "r²SCAN-D4 against ωB97M-V": {"on_each_member's_sign": {"agree": 3, "disagree": 0}, "on_each_pair's_order": {"agree": 3, "disagree": 0}, "mean_difference": 41.8, "mean_absolute_difference_as_percent_of_the_mean_size": 13.6, "mean_absolute_difference_in_changes_between_members_as_percent_of_their_mean_size": 9.5}, "ωB97M(2) against ωB97M-V": {"on_each_member's_sign": {"agree": 3, "disagree": 0}, "on_each_pair's_order": {"agree": 3, "disagree": 0}, "mean_difference": 23.8, "mean_absolute_difference_as_percent_of_the_mean_size": 7.7, "mean_absolute_difference_in_changes_between_members_as_percent_of_their_mean_size": 10.9}, "CCSD(T) against ωB97M-V": {"on_each_member's_sign": {"agree": 3, "disagree": 0}, "on_each_pair's_order": {"agree": 3, "disagree": 0}, "mean_difference": 21.3, "mean_absolute_difference_as_percent_of_the_mean_size": 6.9, "mean_absolute_difference_in_changes_between_members_as_percent_of_their_mean_size": 9.7}}}, {"quantity": "the length of the bond that breaks, in Å", "methods_and_checks": ["Relaxed in PBE0-D3(BJ), in the DFT code. On 33 measured gas-phase bond lengths, PBE0-D3(BJ) is off by a mean of 0.009 Å (0.5%), and passes the marks that were set beforehand."], "members": [{"member": "VF3 (X = F)", "PBE0-D3(BJ)": 1.749}, {"member": "VBr3 (X = Br)", "PBE0-D3(BJ)": 2.301}, {"member": "VI3 (X = I)", "PBE0-D3(BJ)": 2.513}]}]}